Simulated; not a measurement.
{"formula": "Mg3Si4O10(OH)2", "space_group": "P-1", "property": "band gap under pressure", "method": {"name": "r²SCAN+rVV10, from cells of slightly less and more volume with the shape and atoms relaxed, at 0 K", "program": "dft", "known_error": "In our tests of r²SCAN on nine mostly stiff crystals without moments, the gap's dE/d ln V was on average 1.0 eV from the measured one and its dE/dP 7 meV per GPa, though a soft crystal's error per GPa can be many times that."}, "notes": ["Its molecules, chains or layers are only weakly bound to one another, so the modulus, and any slope per GPa, is rough.", "The remaining notes are on the crystal's structure and ground state.", "The gap in r²SCAN+rVV10 is typically 20 to 30% too narrow, by our tests."], "structure": {"cell": {"a": 5.274, "b": 5.273, "c": 9.343, "alpha": 84.03, "beta": 79.78, "gamma": 60.15}, "sites": [["Mg", "1a", 0, 0, 0], ["Mg", "2i", 0.3334, 0.3334, 0.9998], ["H", "2i", 0.0649, 0.3403, 0.7808], ["Si", "2i", 0.2464, 0.9888, 0.2952], ["Si", "2i", 0.4206, 0.6781, 0.7048], ["O", "2i", 0.0335, 0.3379, 0.8854], ["O", "2i", 0.1044, 0.8795, 0.6466], ["O", "2i", 0.2987, 0.9958, 0.1188], ["O", "2i", 0.3689, 0.6717, 0.8812], ["O", "2i", 0.3633, 0.1849, 0.3555], ["O", "2i", 0.4282, 0.6532, 0.3535]], "relaxed_in": "r²SCAN+rVV10", "starting_structure": "a measured one from the Crystallography Open Database"}, "values": {"gap_slope_with_pressure_meV_per_GPa": 39.0, "gap_slope_with_log_volume_eV": -1.68, "least_direct_gap_slope_with_log_volume_eV": -1.68, "hydrostatic_bulk_modulus_GPa": 43.0}, "measured": ["Measured: bulk modulus 35.5 GPa (talc, isothermal, Birch-Murnaghan fit, in situ P-V-T diffraction)."], "ground_state": {"method": "r²SCAN+rVV10", "program": "dft", "energy_above_hull_meV_per_atom": 0, "band_gap_eV": 6.07, "magnetic_order": "none"}, "notes_on_the_results": {"notes": ["With 2% less and more volume (steps of 0.02 in ln V), and the shape and atoms relaxed, the pressure changes by +0.98 and −0.74 GPa, which is a bulk modulus of 43.0 GPa. Each 1% of volume changes a by 0.15%, b by 0.15% and c by 0.69%, and the angles too.", "The r²SCAN+rVV10 gap changes by +35 meV when squeezed and by −32 meV when stretched, so dE/d ln V is −1.68 eV and dE/dP is 39.0 meV per GPa.", "The gap stays direct, so the least direct gap has nearly the same slope."]}, "run_times": {"this_property": ["r²SCAN+rVV10 relaxation in a fixed cell, 11 runs (21 atoms, 196 k-points): from 18 s (1 step) to 41 s (5 steps) on 16 vCPUs (AMD EPYC), summing to 5.4 min.", "r²SCAN+rVV10 single point with band energies, 3 runs (21 atoms, 60 k-points): from 9 s (bands at 70 k-points) to 14 s (bands at 88 k-points) on 16 vCPUs (AMD EPYC), summing to 33 s.", "Together these used 95 vCPU-minutes."]}}